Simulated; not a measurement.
{"formula": "NaPuO(PO4)", "space_group": "C2/c", "property": "magnetic ground state among collinear orders", "method": {"name": "r²SCAN", "program": "dft", "known_error": "On compounds of Ce, Yb and the actinides in our tests, it told rightly whether a magnet has a net moment or is an antiferromagnet in 29 of 41, and gave moments to 30 of 43 that have no magnetic order."}, "notes": ["The moments are spins alone, and a site's is that within a sphere whose radius is about 0.4 of its atom's shortest bond.", "A label such as O1 counts that element's sites, in the structure's order.", "The values with spin–orbit coupling rest on a further run, with no atom moved and the spins started along c. All the others leave it out. A small change in an actinide's spin doesn't show that the coupling matters little.", "A partly filled 5f shell has several states in r²SCAN, and a calculation can end in one that is up to 0.1 eV per atom above the lowest, with another gap and another ranking of the magnetic orders.", "The moments on plutonium are the spins alone, without the orbital moment, which opposes the spin and is usually as large or larger. The real moments on plutonium, and their order, may be quite different, or they may vanish.", "r²SCAN puts the filled 5f levels of plutonium too high and the empty ones too low, so the real gap may be much wider than r²SCAN's, as it was by 1.5 to 2 eV in our tests of three dioxides.", "With spin–orbit coupling a gap in r²SCAN is usually too narrow, so it needn't be nearer the real one than the gap without."], "caution": "Some of these results are doubtful; see the notes after them.", "values": {"magnetic_order": "ferromagnetic", "kind_of_order_is_decided_in_this_method": false, "net_moment_μB_per_formula_unit": 4.0, "magnetisation_T": 0.4, "site_moments_μB": {"Pu": 3.47, "O1": -0.1}, "with_spin_orbit": {"sizes_of_spin_moments_μB": {"Pu": 3.31}, "net_spin_moment_μB_per_formula_unit": 3.85}, "without_it_on_the_same_k_points": {"sizes_of_spin_moments_μB": {"Pu": 3.47}, "net_spin_moment_μB_per_formula_unit": 4.0}, "list_of_orders": [{"order": "parallel spins", "energy_meV_per_magnetic_atom": 0}, {"order": "spins opposed in none of the Pu–Pu pairs at 3.87 Å and half at 5.81 Å", "energy_meV_per_magnetic_atom": 0.1}, {"order": "spins opposed in none of the Pu–Pu pairs at 3.87 Å and all at 5.81 Å", "energy_meV_per_magnetic_atom": 0.4}, {"order": "spins opposed in half of the Pu–Pu pairs at 3.87 Å and none at 5.81 Å", "energy_meV_per_magnetic_atom": 14.4}, {"order": "spins opposed in all of the Pu–Pu pairs at 3.87 Å and none at 5.81 Å", "energy_meV_per_magnetic_atom": 26}]}, "structure": {"cell": {"a": 7.295, "b": 9.036, "c": 7.747, "beta": 115.03}, "sites": [["Na", "4e", 0, 0.3374, 0.25], ["Pu", "4a", 0, 0, 0], ["P", "4e", 0, 0.6703, 0.25], ["O", "4e", 0, 0.087, 0.25], ["O", "8f", 0.0855, 0.2313, 0.638], ["O", "8f", 0.1658, 0.4327, 0.8886]], "relaxed_in": "r²SCAN", "starting_structure": "a calculated one from the Alexandria database"}, "ground_state": {"method": "r²SCAN", "program": "dft", "energy_above_hull_meV_per_atom": 30}, "notes_on_the_results": {"notes": ["By their coarse meshes of k-points, the list's energies can be several meV off.", "The magnetic order is undecided, since the lowest states are too close to rank with confidence. One of them has opposed spins and no net moment, and the values are for another.", "This is the lowest state found from ten collinear starts. The list's distances and energies, per Pu, are from rougher runs with fewer k-points, on the structure relaxed from parallel spins. With the full k-points, and relaxed only where that promised a gain, the best other state lies 0.2 meV per Pu higher. The list leaves out further states, from +14.6 up."]}}